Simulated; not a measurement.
{"formula": "TaSe3", "space_group": "Pmmn", "property": "optical response and colour of a metal", "method": {"name": "r²SCAN+rVV10", "program": "dft", "known_error": "In our tests on 21 metals, its reflectance near 633 nm missed the measured one by 4 percentage points in the median, but by 19 to 28 in copper, TiN and AuAl₂, and in an earlier test by 38 in VN."}, "notes": ["The spectrum is that of independent particles, without local fields or spin–orbit coupling. The free electrons' damping isn't calculated, but taken as 0.1 eV. The transitions between bands are smeared by 0.1 eV, and their lifetimes, which would smooth peaks and dips, are left out.", "A reflectance is a flat surface's at normal incidence, and the colour is that of its mirror reflection in daylight. They and ε are means over polarisations. The film is free-standing and has that mean ε, and the sunlight is AM1.5G. The sphere is far smaller than the wavelength, and a value for a range is a mean over photon energy.", "Local fields would change ε most for light polarised perpendicular to its layers.", "The lowest plasmon is taken as the first energy at which ε₁ rises through zero with an ε₂ under 2, or under 5 if that zero is sharp. The strongest peak of energy loss can lie far higher. Over 8 eV ε₁ often grazes zero, so the plasmon can be many eV wide, and another zero could have counted. Its energy hasn't been tested against measurement."], "caution": "The crystal's structure or ground state is in some doubt; see the notes after the results.", "structure": {"origin_choice": 2, "cell": {"a": 3.416, "b": 8.021, "c": 6.642}, "sites": [["Ta", "2a", 0.25, 0.25, 0.012], ["Se", "2b", 0.25, 0.75, 0.6977], ["Se", "4e", 0.25, 0.5665, 0.1955]], "relaxed_in": "r²SCAN+rVV10", "starting_structure": "a calculated one from the Alexandria database"}, "values": {"unscreened_plasma_energy_of_free_electrons_eV": 3.38, "least_unscreened_plasma_energy_over_polarisations_eV": 0.79, "polarisation_of_plasmon_and_onset": "along a", "lowest_plasmon_eV": 20.65, "interband_onset_eV": null, "reflectance_percent": {"450 nm": 35, "550 nm": 34, "633 nm": 35, "650 nm": 34}, "permittivity_at_633_nm": {"ε1": 8.8, "ε2": 9.3}, "interband_ε2": {"0.5 eV": 7.6, "0.75 eV": 5.1, "1 eV": 9.7, "1.25 eV": 9.7, "1.5 eV": 7.1, "2 eV": 9.4, "3 eV": 9.8, "5 eV": 12}, "colour_CIELAB": {"L*": 65, "a*": 1, "b*": -1, "C*": 1}, "sunlight_absorbed_by_an_opaque_piece_percent": 61, "daylight_through_a_10_nm_film_percent": 41, "width_of_hyperbolic_range_eV": 0.64, "absorption_of_a_small_sphere_in_water_um2_per_um3": {"400 to 700 nm": 10, "700 to 1350 nm": 8.4}, "mean_interband_ε2_from_800_to_2500_nm": 7.7}, "ground_state": {"method": "r²SCAN+rVV10", "program": "dft", "energy_above_hull_meV_per_atom": 89, "magnetic_order": "none"}, "notes_on_the_results": {"notes": ["The free electrons' plasma energy is 3.38 eV (4.4 along a, 3.8 along b and 0.8 along c). The plasmon is given for light polarised along a, where the crystal conducts best. That polarisation's ε₁ first rises through zero at 1.35 eV, but with an ε₂ of 5.5 that is too damped to count as a plasmon. The lowest zero that is sharp, or has little loss, is the plasmon at 20.65 eV.", "Up to 8 eV, the mean ε₂ of the transitions between bands has local peaks of 11 at 1.1 eV, 12 at 3.4 eV and 12 at 4.9 eV. For light polarised along a, the ε₂ of the transitions between bands is already over 1 at 0.3 eV, the lowest energy that is looked at, so no onset is given. A clear window, in which it stays under 1 just above the plasmon, is looked for only where the plasmon lies under 5 eV.", "At 633 nm, by axis, ε is 8.5 + 8.6i along a, 10 + 13i along b and 7.8 + 5.9i along c. Depending on the polarisation, it reflects 34% along a, 41% along b and 29% along c, a contrast of 12 points.", "Between 0.5 and 5 eV, a small sphere of it in water absorbs with its most prominent peak at 1.32 eV, where its cross-section for each volume is 12 μm² per μm³ and ε is −0.83 + 5.7i for the polarisation that absorbs most. By 5 eV that cross-section has risen further, to 38. The sphere's plasmon needs ε₁ near −3.5 and a small ε₂.", "From 0.3 eV, the lowest energy that is looked at, to 0.94 eV the crystal is hyperbolic: ε₁ is negative for one polarisation and positive for another, and in both larger in size than ε₂. The loss matters least at 0.64 eV, where ε is −41 + 12i along a, −19 + 9.4i along b and 17 + 4.9i along c. Its upper end is set by the negative ε₁, and just beyond it ε is −8.5 + 8.6i along a.", "The remaining notes are on the crystal's structure and ground state.", "The crystal lies 89 meV per atom above another structure of this formula, one from the Materials Project in space group P2_1/m."]}, "run_times": {"this_property": ["r²SCAN+rVV10 single point with independent-particle optics (8 atoms, 320 k-points, 160-point k-mesh for the optics, 124 bands, k·p interpolation between the k-points): 57 s on 4 vCPUs (AMD EPYC)."]}}